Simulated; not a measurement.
{"property": "XPS core-level shifts at a defect", "host": "germanium", "formula": "Ge", "space_group": "Fd-3m", "defect": "S on a site of Ge next to a vacancy of Ge", "symbol": "S_Ge–v_Ge(-2)", "charge": -2, "series": ["Core-level shifts of S in germanium", "Core-level shifts of the host's atoms around a guest on a site of Ge next to a vacancy of Ge in germanium"], "method": "Every value is calculated by DFT, and not measured, in the plane-wave PAW program VASP 6.6.1. The cell has 216 sites, on the measured lattice (at 298 K, doi:10.1107/S0021889875010965), with one mean-value k-point, a cutoff of 410 eV, a finer grid for the density than usual and the PAW files Ge_GW and S_GW. The Ge that gets a hole has Ge_d_GW instead, whose d shell is in the valence, both with the hole and without, but not in the relaxation or the table of atoms. The start is the lowest state of this charge in an earlier search of many sites, shapes and spins, in r²SCAN and HSE06. Its relaxation is in the meta-GGA r²SCAN, as a closed shell. That state's bonds, charges and core levels are used to choose at most three atoms, within 5.5 Å of the defect. On that structure, r²SCAN, the screened hybrid HSE06 and the GGA PBEsol give each one's binding energy as the difference of two total energies (ΔSCF), without and with a whole core hole. Its electron leaves the cell, the valence electrons relax, and the atoms and the other core electrons are held. The hole has no spin, and there is no spin–orbit coupling. Such an energy holds a constant of the PAW file, so only its shift is given, from a reference in the same supercell. Our own code aligns each cell with the perfect one by its far atoms' core levels, and takes out the potential of a charged defect's images, as Kumagai and Oba's point charges (Phys. Rev. B 89, 195205) in the crystal's calculated static permittivity. Bader charges are from critic2, with the smooth valence density summed in the whole density's basins, so they can differ from all-electron ones. The warm-ups start from neutral atoms' density, which in a charged cell draws a harmless warning from VASP's mixer (BRMIX).", "definitions": "A positive shift is to a higher binding energy. It's that between two peaks of one sample, with one Fermi level, in the limit of few defects. A defect that moves the Fermi level also moves all the peaks together, which isn't counted. A charged defect's own potential is counted, with no screening by free carriers or by a nearby defect of the other sign. The initial-state part is from the Kohn–Sham core level in the ground state, and the screening part is the rest, which is negative where the electrons screen the hole better than at the reference. The final state is the one that an SCF with a closed shell reached, and there are no satellites, widths or intensities. Few atoms lie beside a dilute defect, so a shift doesn't show that its peak could be seen. A small v is a vacancy.", "lab_check": "This method missed its lab check, whose mark was a mean miss of 25%. On 36 shifts of a host's atom with one or two known bonds changed, r²SCAN's mean miss was 0.63 eV, or 56% of the measured shifts' mean size (59% in HSE06 and 52% in PBEsol). Of the 34 that were measured at 0.3 eV or more, it gave 33 the right sign and 1 almost no shift, but it gave the smaller shift of Si–H in silicon the wrong sign. All are lines of O, C, Si, Ge or As, so no metal's line was checked, and none was measured at a lone defect in a bulk crystal. They are of the same bond at a surface, at an interface or in a film, where its strain, screening and charge differ. Our shift was too large in 13 of the 14 where our defect was charged (mostly O–H), and too small in 15 of the 22 where it was neutral. On 6 shifts between two forms of a guest, mostly in heavily doped or implanted samples, r²SCAN's mean miss was 2.55 eV (89%), with every sign right. Most of that miss is from two shifts in SiO₂ between forms of opposite charge, which it made about 2.5 times too large.", "known_error": "In our tests in r²SCAN, a cell about twice as large moved 35 shifts at 16 charged defects by a mean 0.02 eV (1.5% of their mean size) and at most 0.08, and 12 shifts at 6 neutral ones by a mean 0.04 eV (6%) and at most 0.15, at a deep defect in silicon. A cutoff of 600 eV with harder PAW files for the light elements moved 20 shifts by a mean 0.01 eV (0.7%). Like atoms' core levels in the perfect cells differ by up to 0.04 eV, and mostly by under 0.01, so a shift of under 0.1 eV means little. Searching 61 defects again, with three times the random moves, found a lower state at 7 of their 183 stable charges (4%).", "notes": ["With one k-point, atoms that should be alike beside a deep defect in silicon can differ in their places and shifts, and the most shifted of them is the one given. This host's narrow gap probably gives it the same error.", "In our tests on a few gas molecules, the frozen core of this PAW file for S made S 2p shifts about 6% larger than all-electron ΔSCF's in PySCF."], "lines": [{"line": "S 2p", "atom": "S1", "which": "the defect's own S", "neighbours_in_r²SCAN": "3 Ge at 2.41 to 2.42 Å", "Bader_charge_in_r²SCAN_e": -0.75, "against": "the line of S_Ge(0) in the same crystal", "note": "With the hole the lowest empty level lies only 0.07 eV in r²SCAN above the highest filled one, at this k-point. So some charge may have fallen towards that hole, or another final state may lie close by, and this shift is less sure.", "shift_eV": {"r²SCAN": 0.03, "HSE06": 0.03}, "no_value": {"PBEsol": "With the core hole, a level was partly filled."}, "agreement_between_methods": "The two methods agree that it's within 0.1 eV of zero. They span 0.00 eV.", "parts_in_r²SCAN_eV": {"initial_state": -0.03, "screening": 0.06}, "alignment_and_images_included_in_r²SCAN_eV": -0.32, "reference_sites_in_r²SCAN": [{"neighbours": "3 Ge at 2.38 Å", "Bader_charge_e": -0.79}]}, {"line": "Ge 2p", "atom": "Ge5", "which": "the Ge whose bonds the defect changes most, or one of several such, which is on or near a site of its own, 2.4 Å from the nearest part of the defect", "neighbours_in_r²SCAN": "1 S at 2.41 Å and 3 Ge at 2.45 to 2.48 Å", "Bader_charge_in_r²SCAN_e": 0.24, "against": "the line of Ge in the perfect crystal", "note": "With the hole the lowest empty level lies only 0.03 eV in r²SCAN and 0.02 eV in PBEsol above the highest filled one, at this k-point, and the far atoms feel only part of the charge that they do of a hole in the perfect crystal (54% in PBEsol). So some charge may have fallen towards that hole, or another final state may lie close by, and this shift is less sure.", "shift_eV": {"r²SCAN": 0.32, "HSE06": 0.38, "PBEsol": 0.18}, "agreement_between_methods": "The three methods agree on the sign. They span 0.20 eV, or 68% of their mean size.", "parts_in_r²SCAN_eV": {"initial_state": 0.28, "screening": 0.04}, "alignment_and_images_included_in_r²SCAN_eV": -0.31, "reference_sites_in_r²SCAN": [{"neighbours": "4 Ge at 2.45 Å", "Bader_charge_e": 0.0}]}, {"line": "Ge 2p", "atom": "Ge4", "which": "of the Ge at and around the defect, the one with the largest initial-state shift, which is on or near a site of its own, 2.0 Å from the nearest part of the defect", "neighbours_in_r²SCAN": "4 Ge at 2.50 to 3.11 Å", "Bader_charge_in_r²SCAN_e": 0.08, "against": "the line of Ge in the perfect crystal", "shift_eV": {"r²SCAN": -1.09, "HSE06": -1.09, "PBEsol": -0.96}, "agreement_between_methods": "The three methods agree on the sign. They span 0.13 eV, or 12% of their mean size.", "parts_in_r²SCAN_eV": {"initial_state": -1.09, "screening": 0.0}, "alignment_and_images_included_in_r²SCAN_eV": -0.31, "reference_sites_in_r²SCAN": [{"neighbours": "4 Ge at 2.45 Å", "Bader_charge_e": 0.0}]}], "structure_in_r²SCAN": {"shape": "One S lies on a 4-fold site of Ge, with 3 Ge at 2.41 to 2.42 Å. A 4-fold site of Ge is empty, 2.58 Å from the S.", "largest_force_eV_per_Å": 0.02, "triplet_above_the_closed_shell_at_this_structure_and_k_point_eV": 0.39, "references": {"S_Ge(0)": "One S lies between the sites, with 3 Ge at 2.38 Å. A 4-fold site of Ge is empty, 1.08 Å from the S."}, "primitive_cell_Å": ["0.0000 2.8289 -2.8289", "-2.8285 -2.8288 0.0000", "0.0000 2.8289 2.8289"], "supercell_matrix": [[3, 6, 3], [3, 0, 3], [3, 0, -3]], "nearest_image_Å": 17}, "run_times": ["r²SCAN relaxation in VASP, with core levels and a triplet's single point, 2 runs (215 to 216 atoms): 1,543 to 2,490 s each on 16 vCPUs (AMD EPYC).", "r²SCAN relaxation of the perfect cell in VASP, with core levels (216 atoms): 403 s on 16 vCPUs (AMD EPYC).", "r²SCAN single point in VASP, and its Bader charges in critic2, 3 runs (215 to 216 atoms): 734 to 903 s each on 16 vCPUs (AMD EPYC, Intel Xeon).", "r²SCAN single points without a core hole and with each, in VASP, from a semilocal warm-up, 5 runs (215 to 216 atoms): 782 to 1,184 s each on 16 vCPUs (AMD EPYC).", "HSE06 single point without a core hole, in VASP, from a semilocal warm-up, 6 runs (215 to 216 atoms): 1,335 to 2,675 s each on 16 vCPUs (AMD EPYC, Intel Xeon).", "HSE06 single point with a core hole, in VASP, from a semilocal warm-up, 5 runs (215 to 216 atoms): 1,590 to 2,543 s each on 16 vCPUs (AMD EPYC).", "PBEsol single points without a core hole and with each, in VASP, from a semilocal warm-up, 5 runs (215 to 216 atoms): 379 to 636 s each on 16 vCPUs (AMD EPYC).", "PBEsol single point without a core hole, in VASP, from a semilocal warm-up (216 atoms): 180 s on 16 vCPUs (AMD EPYC)."]}